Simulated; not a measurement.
{"formula": "CuScS2", "space_group": "P3m1", "property": "point defect", "of": {"defect": "Mg on Sc's site"}, "method": {"name": "HSE06 supercell at one k-point, with the atoms held where r²SCAN left them after a search in PBEsol, and corrected for its size", "program": "VASP 6.6.1, with our DFT code for the band gap and the permittivities, and pydefect 0.10.1 for the correction", "known_error": "Only two deep acceptors' levels were checked, which were 0.06 and 0.13 eV deeper than measured."}, "notes": ["Charges from +1 to −1 were calculated, in a supercell of 48 atoms whose images lie 9.6 Å apart. There, at one mean-value k-point, away from Γ, VASP relaxed seven defect structures with PBEsol, and then, with r²SCAN, the best at each charge that the defect held. A relaxation stops, often at its first step in the second functional, once it is predicted to gain under 4 meV more in the first or 8 meV in the second, and that gain is counted. One that runs out of steps may have up to 50 meV left. The size correction (after Kumagai and Oba) uses a static permittivity of 12 to 21 by axis.", "Only the nearest neighbours are listed, so longer bonds may be left out.", "A shallow level's depth isn't the hybrid's own, since the model takes its mass and permittivity from the study in r²SCAN.", "The remaining notes are on the crystal's structure and ground state.", "r²SCAN puts Cu's and Ag's filled d levels too high, so such a compound's gap is typically 0.6 to 1.1 eV too narrow, and can close."], "caution": "Some of these results are doubtful; see the notes after them.", "values": {"host_band_gap_eV": 1.89, "stable_charges": [0, -1], "transition_levels": [{"charges": "0/-1", "above_valence_band_eV": 0.03, "below_conduction_band_eV": 1.86, "kind": "shallow acceptor"}]}, "structure": {"cell": {"a": 3.735, "c": 5.997}, "sites": [["Cu", "1a", 0, 0, 0], ["Sc", "1b", "1/3", "2/3", 0.3989], ["S", "1a", 0, 0, 0.6232], ["S", "1c", "2/3", "1/3", 0.1401]], "relaxed_in": "r²SCAN", "starting_structure": "a measured one from the Crystallography Open Database"}, "ground_state": {"method": "r²SCAN", "program": "our DFT code", "energy_above_hull_meV_per_atom": 0, "magnetic_order": "none"}, "notes_on_the_results": {"notes": ["VASP then ran HSE06 on two of the defect's structures and on the perfect cell, with the atoms held. Those are the states that were stable in r²SCAN or might become so, and the hybrid hasn't tested any other charge. The valence-band top is the perfect cell's highest level, moved by r²SCAN's step from its k-point to the true top, and the gap of 1.9 eV is HSE06's by our DFT code.", "As the Fermi level rises through the gap, the defect's charge goes from 0 to −1. (0/−1) is shallow: no deeper state of its hole was found, and a hydrogen-like model with a calculated band mass of 0.72 free-electron masses binds it by roughly 0.032 eV. No positive state was found to be stable in the gap.", "Counting from the valence-band top, the study from r²SCAN's energies, in the same gap, has (0/−1) shallow, about 0.032 eV from the valence-band top by a hydrogen-like model.", "At a charge of −1, it has 6 S at 2.45 to 2.77 Å, where Sc had 6 S at 2.54 to 2.66 Å.", "In HSE06 some of the charge is in a band at a charge of 0, so that state is left out.", "These further numbers aren't settled. A state at a charge of 0 isn't counted, since some of the charge is in a band. If it is counted, then by HSE06's own states, at 0 and −1, (0/−1) lies 0.13 eV above the valence-band top. The energy of so spread a hole depends on the cell. At its one k-point, the perfect crystal's highest filled level lies 0.17 eV below the valence-band top, and the hole gains up to 0.15 eV by exchange with itself."]}, "run_times": {"this_property": ["Our DFT code, r²SCAN single point (4 atoms, 144 k-points): 5 s on 4 vCPUs (AMD EPYC).", "Our DFT code, HSE06 single point with band energies (4 atoms, 243 k-points, bands at 2 k-points): 26 s on 16 vCPUs (AMD EPYC).", "Our DFT code, r²SCAN single point with band energies (4 atoms, 288 k-points, bands at 4 k-points): 6 s on 4 vCPUs (AMD EPYC).", "Our DFT code, r²SCAN DFPT Γ-point phonons, permittivity and Born charges with their ground state (4 atoms, 243 k-points, further k-points of its own for the field's response): 38 s on 4 vCPUs (AMD EPYC).", "pydefect, finite-size charge corrections, 7 runs: 2 to 3 s each on 4 vCPUs (AMD EPYC), summing to 19 s.", "Its runs, timed or not, include those on the perfect crystal, and the semilocal search for the defect's structures."]}}